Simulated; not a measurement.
{"formula": "Ba2CaUO6", "space_group": "P2_1/c", "property": "electronic permittivity and Born charges", "method": {"name": "HSE06 perturbation theory, with the ions held, on the structure from r²SCAN", "program": "dft", "known_error": "In our tests of HSE06 on 19 crystals without moments, the electronic permittivity was typically 2% from the measured one, and at worst 35% too low, but no tested crystal had Pa or a heavier actinide."}, "notes": ["The indices and the reflectance, at normal incidence, hold well below the gap and above the vibrations, and the polarisability is by Clausius and Mossotti's relation. A single permittivity is a mean over directions, and the single index and the reflectance follow from the mean electronic permittivity. The principal indices are listed lowest first, and the birefringence is their spread.", "Tensors have x along a and y in the plane of a and b, and a Born tensor is that of the atom at its site's listed position, with a row for each direction of the field. An element's sites are numbered in the structure's order.", "The structure's stability wasn't tested in HSE06.", "The values leave out spin–orbit coupling.", "The remaining notes are on the crystal's structure and ground state.", "Where empty 5f levels set the gap, that in r²SCAN can be far narrower than a hybrid functional's, and we haven't tested it against measurement.", "With spin–orbit coupling a gap in r²SCAN is usually too narrow, so it needn't be nearer the real one than the gap without."], "values": {"electronic_permittivity": 3.75, "refractive_index": 1.94, "principal_refractive_indices": [1.93, 1.93, 1.949], "birefringence": 0.019, "reflectance_below_the_gap": 0.102, "electronic_polarisability_Å3_per_formula_unit": 18.7, "electronic_permittivity_tensor": [[3.79, 0, -0.02], [0, 3.73, 0], [-0.02, 0, 3.73]], "born_charges_e": [{"site": "Ba", "mean": 2.69, "tensor": [[2.81, -0.11, -0.14], [-0.12, 2.64, 0], [0.11, 0.07, 2.61]]}, {"site": "Ca", "mean": 2.93, "tensor": [[2.95, -0.11, 0.26], [0.09, 2.92, 0.03], [-0.2, 0.06, 2.92]]}, {"site": "U", "mean": 5.38, "tensor": [[5.42, -0.02, -0.04], [-0.09, 5.28, -0.11], [-0.14, -0.05, 5.44]]}, {"site": "O1", "mean": -2.28, "tensor": [[-1.79, -0.03, -0.49], [-0.05, -1.51, 0.12], [-0.49, 0.1, -3.54]]}, {"site": "O2", "mean": -2.27, "tensor": [[-2.81, 0.96, 0.26], [0.96, -2.4, -0.2], [0.29, -0.19, -1.62]]}, {"site": "O3", "mean": -2.28, "tensor": [[-2.39, -0.96, 0.25], [-0.98, -2.83, 0.34], [0.26, 0.33, -1.62]]}]}, "structure": {"cell": {"a": 6.17, "b": 6.131, "c": 10.623, "beta": 125.37}, "sites": [["Ba", "4e", 0.2552, 0.0179, 0.7496], ["Ca", "2a", 0, 0, 0], ["U", "2d", 0.5, 0, 0.5], ["O", "4e", 0.1937, 0.012, 0.2649], ["O", "4e", 0.2792, 0.7141, 0.0367], ["O", "4e", 0.3271, 0.2402, 0.0396]], "relaxed_in": "r²SCAN", "starting_structure": "a calculated one from the Materials Project"}, "ground_state": {"method": "r²SCAN", "program": "dft", "energy_above_hull_meV_per_atom": 0, "magnetic_order": "none"}, "run_times": {"this_property": ["HSE06 single point (20 atoms, 18 k-points): 72 s on 16 vCPUs (AMD EPYC).", "HSE06 DFPT permittivity and Born charges with their ground state (20 atoms, 18 k-points): 9.0 min on 16 vCPUs (AMD EPYC).", "Together these used 2.7 vCPU-hours."]}}